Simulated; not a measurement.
{"formula": "C7H11MnN5O7", "space_group": "P-1", "property": "orbital make-up of the electronic states", "method": {"name": "r²SCAN+rVV10, with Löwdin's projections of the states", "program": "our DFT code", "known_error": "In our tests on 61 crystals, our DFT code and VASP agreed within 0.05 eV on a centre and 1 point on a share nine times in ten, but another choice of orbitals often changes a share by 10 to 60% of itself, and typically moves a centre by 0.1 eV, or by 0.3 for an early metal's d and 0.7 for a metal's p."}, "notes": ["Our DFT code projects the states on free atoms' orbitals, made orthogonal by Löwdin's method, and our own script averages over energy, so counts and shares are approximate.", "A shell's centre is the mean energy of the middle 80% of its filled states, over all its element's atoms, and its marks are the means around their 10% and 90% points. Its count includes its share of the bonds, so a formally empty shell has one too.", "Energies are from the valence-band top, and states are counted down to −12 eV. A shell may have gaps between its marks, so its centre is a mean and needn't be a level. Weight in a distant band can pull a mark far out, and the centre too.", "The shares of the highest filled and the lowest empty state are means over any states that are degenerate with them. Those within 0.3 eV can differ, since a flatter band nearby can outweigh that state.", "The rest of the states lies in shells that aren't named, such as most elements' outer s, or in no orbital, as between the atoms. Most metals' empty p shells aren't projected on, so their neighbours' counts and shares take in part of that weight.", "The remaining notes are on the crystal's structure and ground state.", "Without a U, the gap in r²SCAN+rVV10 of a compound with moments on an open d shell can be several times too narrow.", "r²SCAN+rVV10 can choose the wrong magnetic order, or give one to a crystal that really has none."], "caution": "Some of these results are doubtful; see the notes after them.", "values": {"filled_shells": {"Mn 3d": {"electrons_per_atom": 5.2, "centre_eV": -1.55, "lower_mark_eV": -4.8, "upper_mark_eV": -0.1}, "C 2p": {"electrons_per_atom": 2.0, "centre_eV": -6.79, "lower_mark_eV": -10.2, "upper_mark_eV": -2.5}, "O 2p": {"electrons_per_atom": 4.8, "centre_eV": -5.37, "lower_mark_eV": -9.1, "upper_mark_eV": -2.8}, "N 2p": {"electrons_per_atom": 3.5, "centre_eV": -5.6, "lower_mark_eV": -10.2, "upper_mark_eV": -2.2}, "H 1s": {"electrons_per_atom": 0.4, "centre_eV": -8.29, "lower_mark_eV": -10.5, "upper_mark_eV": -5.4}}, "shares_within_0.3_eV_of_the_valence_band_top_percent": {"Mn 3d": 70, "O 2p": 25, "C 2p": 1, "the rest": 4}, "shares_within_0.3_eV_of_the_conduction_band_bottom_percent": {"C 2p": 46, "O 2p": 46, "Mn 3d": 2, "H 1s": 1, "N 2p": 1, "the rest": 4}, "shares_of_the_highest_filled_state_percent": {"Mn 3d": 69, "O 2p": 25, "C 2p": 1, "the rest": 4}, "shares_of_the_lowest_empty_state_percent": {"C 2p": 47, "O 2p": 46, "Mn 3d": 1, "H 1s": 1, "the rest": 4}}, "structure": {"cell": {"a": 7.703, "b": 9.453, "c": 8.448, "alpha": 82.18, "beta": 86.58, "gamma": 72.57}, "sites": [["Mn", "2i", 0.2002, 0.1947, 0.0675], ["C", "2i", 0.0064, 0.4927, 0.9093], ["C", "2i", 0.0813, 0.9567, 0.9505], ["C", "2i", 0.1001, 0.7737, 0.465], ["C", "2i", 0.2543, 0.5411, 0.4493], ["C", "2i", 0.3071, 0.6355, 0.327], ["C", "2i", 0.3383, 0.3862, 0.4595], ["C", "2i", 0.5084, 0.4383, 0.2344], ["O", "2i", 0.0764, 0.3939, 0.1825], ["O", "2i", 0.0711, 0.8444, 0.8954], ["O", "2i", 0.0987, 0.3701, 0.8669], ["O", "2i", 0.2156, 0.0098, 0.9331], ["O", "2i", 0.2808, 0.0512, 0.2804], ["O", "2i", 0.3816, 0.9624, 0.642], ["O", "2i", 0.4604, 0.2037, -0.0166], ["N", "2i", 0.1207, 0.633, 0.5353], ["N", "2i", 0.2093, 0.7812, 0.3387], ["N", "2i", 0.2977, 0.2859, 0.5705], ["N", "2i", 0.4363, 0.5858, 0.2159], ["N", "2i", 0.4678, 0.3393, 0.3475], ["H", "2i", 0.0008, 0.8677, 0.51], ["H", "2i", 0.0469, 0.6072, 0.6349], ["H", "2i", 0.2136, 0.3187, 0.6644], ["H", "2i", 0.2596, 0.9516, 0.2941], ["H", "2i", 0.316, 0.9775, 0.7438], ["H", "2i", 0.3531, 0.1747, 0.5653], ["H", "2i", 0.4053, 0.0362, 0.3176], ["H", "2i", 0.4212, 0.8518, 0.642], ["H", "2i", 0.3862, 0.6087, 0.8512], ["H", "2i", 0.4258, 0.8707, 0.9829], ["H", "2i", 0.5065, 0.7147, 0.0894]], "relaxed_in": "r²SCAN+rVV10", "starting_structure": "a measured one from the Crystallography Open Database"}, "ground_state": {"method": "r²SCAN+rVV10", "program": "our DFT code", "energy_above_hull_meV_per_atom": 108, "magnetic_order": "antiferromagnetic"}, "notes_on_the_results": {"notes": ["What a shell has below the lowest energy that is counted, as in the 2s bands of N, O and F, is left out, so its count can be short. That limit may run through a band here, so the marks and centres of C 2p, N 2p and H 1s may depend on it.", "The remaining notes are on the crystal's structure and ground state.", "The crystal's relaxation moved far from the starting structure.", "Its volume ends 8% smaller and its cell's c ends 13% shorter than in the measured structure from which it began. The calculation leaves out thermal and zero-point expansion."]}, "run_times": {"this_property": ["Our DFT code, r²SCAN+rVV10 single point with density of states (62 atoms, 36 k-points, 392-point k-mesh for the density of states, spin-polarised): 13 min on 16 vCPUs (AMD EPYC)."]}}